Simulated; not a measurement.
{"formula": "AlNbO4", "space_group": "C2/m", "property": "refractive index and optical absorption", "method": {"name": "r²SCAN by independent particles, moved to HSE06's gap, without excitons, local fields, phonons or spin–orbit coupling", "program": "dft", "known_error": "In our tests on 54 crystals with direct gaps over 1.2 eV, it missed the refractive index measured below the gap by 3% on average, while Abbe numbers were about a quarter too high, and absorption near the edge was often only half the measured."}, "notes": ["The onsets share the error of HSE06's gap. In our tests on 35 oxides of early transition metals to which it gave over 4 eV, HSE06's gap was always wider than the measured one, mostly an edge of absorption, by 1.0 eV on average.", "Coordinates of k are in the reciprocal axes of the conventional cell.", "The remaining notes are on the crystal's structure and ground state.", "In a wide-gap oxide of Ti, V, Nb, Ta, Mo or W, the gap in r²SCAN is typically 0 to 15% below the measured edge of absorption, by our tests."], "caution": "The crystal's structure or ground state is in some doubt; see the notes after the results.", "values": {"refractive_index_at_long_wavelengths": 1.97, "electronic_permittivity": 3.89, "refractive_index_at_589_nm": 2.01, "refractive_index_at_589_nm_by_polarisation": {"along b": 1.97, "at 12° from a": 2.0, "at 11° from c": 2.06}, "birefringence_at_long_wavelengths": 0.086, "birefringence_at_589_nm": 0.09, "abbe_number": 34, "onset_of_direct_absorption_at_1_per_μm_eV": 5.01, "onset_above_band_gap_eV": 0.49, "onset_of_direct_absorption_at_10_per_μm_eV": 5.64, "direct_absorption_at_589_nm_per_μm": 0, "efficiency_of_an_ideal_solar_cell_0.5_μm_thick_by_direct_absorption_percent": 0.0}, "structure": {"cell": {"a": 12.108, "b": 3.766, "c": 37.151, "beta": 90.74}, "sites": [["Al", "4i", 0.0141, 0, 0.2206], ["Al", "4i", 0.1445, 0, 0.0524], ["Al", "4i", 0.1831, 0, 0.3875], ["Al", "4i", 0.3073, 0, 0.115], ["Al", "4i", 0.3528, 0, 0.5538], ["Al", "4i", 0.4778, 0, 0.2798], ["Nb", "4i", 0.0104, 0, 0.1228], ["Nb", "4i", 0.1543, 0, 0.9548], ["Nb", "4i", 0.1808, 0, 0.29], ["Nb", "4i", 0.3101, 0, 0.2116], ["Nb", "4i", 0.3506, 0, 0.4563], ["Nb", "4i", 0.4797, 0, 0.3774], ["O", "4i", 0.0032, 0, 0.9389], ["O", "4i", 0.0066, 0, 0.2741], ["O", "4i", 0.023, 0, 0.383], ["O", "4i", 0.0264, 0, 0.1711], ["O", "4i", 0.1408, 0, 0.0026], ["O", "4i", 0.1456, 0, 0.7836], ["O", "4i", 0.1575, 0, 0.1048], ["O", "4i", 0.1621, 0, 0.8902], ["O", "4i", 0.165, 0, 0.228], ["O", "4i", 0.176, 0, 0.4404], ["O", "4i", 0.1927, 0, 0.5493], ["O", "4i", 0.194, 0, 0.3381], ["O", "4i", 0.2934, 0, 0.1636], ["O", "4i", 0.3152, 0, 0.0598], ["O", "4i", 0.3196, 0, 0.9488], ["O", "4i", 0.3263, 0, 0.2734], ["O", "4i", 0.3346, 0, 0.394], ["O", "4i", 0.3457, 0, 0.6067], ["O", "4i", 0.3622, 0, 0.7155], ["O", "4i", 0.3637, 0, 0.5044], ["O", "4i", 0.4668, 0, 0.118], ["O", "4i", 0.4667, 0, 0.3292], ["O", "4i", 0.4852, 0, 0.2268], ["O", "4i", 0.4958, 0, 0.4397]], "relaxed_in": "r²SCAN", "starting_structure": "a calculated one from the Materials Project"}, "ground_state": {"method": "r²SCAN", "program": "dft", "energy_above_hull_meV_per_atom": 14, "magnetic_order": "none"}, "notes_on_the_results": {"notes": ["Every transition is moved up by 1.09 eV, which makes the least direct gap 4.65 eV, as in HSE06. The band gap in HSE06 is 4.52 eV, and without phonons nothing is absorbed between the two.", "The transition across r²SCAN's least direct gap, at the zone-boundary point k = (1, 0, −0.5), is forbidden or nearly so: its Kane energy 2|p|²/m is under 0.01 eV. The first transition at that point whose mean Kane energy is 1 eV or more lies 1.38 eV higher.", "Direct absorption that is under 1 per μm, but can still matter in a thick piece, begins at the least direct gap of 4.65 eV.", "Some polarisation reaches 1 per μm at 4.99 eV, and at 5.20 eV all of them do, a spread of 0.21 eV. The first polarisation lies at 29° from c and the last at 31° from a, 89° apart.", "Up to 12 eV, the mean ε₂, smoothed by 0.1 eV, has peaks of 5.8 at 7.1 eV and 4.9 at 10.4 eV.", "The remaining notes are on the crystal's structure and ground state.", "The crystal's relaxation began in space group P-1 with 72 atoms in the primitive cell, and ended within 0.03 Å of the higher symmetry of space group C2/m.", "The crystal lies 14 meV per atom above another structure of this formula, one from the Materials Project in space group C2/m too but with its atoms arranged differently."]}, "run_times": {"this_property": ["HSE06 single point with band energies (72 atoms, 15 k-points, bands at 11 k-points): 2.1 min on 32 vCPUs (Intel Xeon).", "r²SCAN single point with independent-particle optics (72 atoms, 40 k-points, 492 bands, k·p interpolation between the k-points): 3.2 min on 16 vCPUs (AMD EPYC).", "r²SCAN single point with independent-particle optics (72 atoms, 40 k-points, 1 k-point for the optics, 175 empty bands): 63 s on 16 vCPUs (AMD EPYC).", "Together these used 2.3 vCPU-hours."]}}